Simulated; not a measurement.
{"formula": "Ni3Pd2Pt3", "space_group": "C2/m", "property": "Bader charges", "method": {"name": "r²SCAN, with Bader's analysis of the density", "program": "our DFT code", "known_error": "In our tests on over 100 crystals, our DFT code's and VASP's mean charges of an element differed by 0.01 e in the median, and by about 0.3 e at most, in perchlorates, where our DFT code's match a calculation with all the electrons."}, "notes": ["A Bader charge is not an oxidation state: in a salt it's usually smaller, and in an alloy it also counts how the atoms share the space.", "Our own script averages the atoms' charges, and gives any maximum of the density on a bond between two like atoms of a non-metal or metalloid to those atoms.", "Electrons between the atoms, as in an electride, count as an atom's unless the density has a maximum there.", "The values leave out spin–orbit coupling.", "The remaining notes are on the crystal's structure and ground state.", "r²SCAN can give a metal moments that are too large, or that the real one lacks, and can choose the wrong order."], "structure": {"cell": {"a": 5.334, "b": 10.915, "c": 4.588, "beta": 124.33}, "sites": [["Ni", "2a", 0, 0, 0], ["Ni", "4h", 0, 0.3776, 0.5], ["Pd", "4g", 0, 0.2504, 0], ["Pt", "2b", 0, 0.5, 0], ["Pt", "4h", 0, 0.1224, 0.5]], "relaxed_in": "r²SCAN", "starting_structure": "a calculated one from the Alexandria database"}, "values": {"mean_charges_e": {"Ni": 0.41, "Pd": -0.07, "Pt": -0.36}, "mean_basin_volumes_Å3": {"Ni": 10.7, "Pd": 14.3, "Pt": 16.5}}, "ground_state": {"method": "r²SCAN", "program": "our DFT code", "energy_above_hull_meV_per_atom": 49, "magnetic_order": "ferromagnetic"}, "run_times": {"this_property": ["Our DFT code, r²SCAN single point with Bader charges (8 atoms, 825 k-points, spin-polarised): 71 s on 16 vCPUs (AMD EPYC)."]}}